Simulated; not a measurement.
{"material": "amorphous SiO₂/largely crystalline HfO₂ with an oxide layer of 50% Rb and 50% Zr", "family": "dipole layers between amorphous silica and largely crystalline hafnia", "design": {"dopant": "Rb", "codopant": "Zr", "share": 50}, "added_cations_1e14_per_cm2": {"Rb": 3.63, "Zr": 3.63}, "method": "Learned potentials made this structure. NEP89 quenched the two films, and PET-MAD relaxed them, and then, with every mass set to 25 u, melted the middle of the stack at 5000 K, held it at 3200 K for 4.5 ps, cooled it to 1400 K in 9 ps and then to 100 K, and relaxed it. r²SCAN at 500 eV (PAW, Γ point, dipole correction) then relaxed it for up to 12 steps, towards 0.12 eV/Å. Atoms tagged 0 stayed where the potentials put them, and those tagged 2 moved as one body. The undoped stacks' and crystalline oxides' values were calculated beforehand in the DFT code, with the same PAW files. A threshold shift is the vacuum step of a blank, which is the same stack with a layer of HfO₂, less this stack's.", "check_against_measurements": "This method missed its check: for six elements, differences between mean shifts were 0.32 V off, where 0.25 was allowed and predicting no change gives 0.44. That supports a large change's direction, and not its size. The other quantities are unchecked. No measured shift was compared for Rb. No measured shift was compared for Zr.", "limits": "There is no silicon channel, gate metal or fixed charge, and the layer was put at the interface by hand. The potentials have no explicit long-range electrostatics. PET-MAD's energies favour large dipoles more than r²SCAN's do, so it probably exaggerates differences between layers. The slab's free faces can set its gap. The melt's height is fixed by an assumed volume for each oxide, which the added thickness mostly repeats.", "note": "This is one small glass. Its step scatters from glass to glass by 0.6 to 1.2 V, depending on the layer, so only the mean of many is a prediction. A state's shares are as the DFT code divides it among the atoms, and another division would give other shares.", "zero_of_the_shifts": "The blank only adds HfO₂ to HfO₂, which should shift nothing, yet its vacuum step lies 0.26 ± 0.05 V from that of the stack with no layer, for an unknown cause. So the zero of these shifts is unsure by about that much, and those from the blank were mostly more negative than the measured ones.", "threshold_shift_of_all_cells_V": {"mean": -1.13, "standard_error": 0.084, "cells": 127, "mean_from_the_stack_with_no_layer": -0.869}, "r2SCAN": {"vacuum_step_hafnia_less_silica_eV": -0.635, "slab_gap_eV": 3.669, "highest_filled_state_shares": {"O": 0.94, "Si": 0.06, "Hf": 0.0, "Zr": 0.0, "Rb": 0.0}, "lowest_empty_state_shares": {"O": 0.46, "Si": 0.03, "Hf": 0.28, "Zr": 0.19, "Rb": 0.04}, "threshold_shift_V": -0.753, "largest_force_left_eV_per_angstrom": 0.349, "dopants": {"Rb": {"effective_coordination_number": 5.71, "oxygen_bond_angstrom": 2.955, "share_of_its_oxygens_on_Si": 0.43, "share_of_its_oxygens_on_Hf": 0.52}, "Zr": {"effective_coordination_number": 5.7, "oxygen_bond_angstrom": 2.092, "share_of_its_oxygens_on_Si": 0.0, "share_of_its_oxygens_on_Hf": 0.95}}, "Si_O_Si_bridges": 47, "oxygens_on_one_Si": 2, "O_O_bonds": 0}, "structure_from_the_learned_potentials": {"cell_angstrom": [10.5, 10.5, 29.0], "elements": "O O O Si O O Si Si O O O O O O Si O O Si Si O O O Si O O Si Si Si Si O O O Si Si O O O O O O O O O Si O Si O O O O O O Si Si Si O Si O Si O Si O O Si O Si Si O O O O O O O Hf O O O Hf O O O Hf O O O O Hf Hf Hf O Hf Hf Hf O Hf Hf O Hf O Hf Hf O O O Hf Hf O O O O O Hf O O O Hf O O O Hf Hf O Hf O Hf Hf O O O O O O O O O Hf O O O O O O O O Zr O O O O O Zr Zr Zr Rb O Rb O Rb O Rb O", "tags": "001010111011001110000110000011110101011110001100110011000111111100001100212122211211121222112121112111212212211112122212222121111112221122221212111111111111111111", "positions_angstrom": [[1.993, 1.491, 8.682], [4.124, 2.274, 7.285], [2.01, 9.142, 12.231], [9.264, 4.665, 5.761], [8.803, 9.164, 10.008], [5.684, 2.677, 5.254], [4.77, 10.484, 9.3], [3.796, 3.807, 10.993], [8.018, 1.125, 9.898], [8.797, 4.752, 7.316], [7.269, 8.36, 11.996], [0.948, 5.743, 9.543], [2.145, 7.383, 7.745], [10.11, 0.345, 8.438], [6.381, 5.327, 10.388], [9.966, 8.461, 12.247], [3.396, 3.686, 9.46], [0.971, 0.713, 7.675], [4.201, 2.12, 5.679], [4.209, 0.537, 5.317], [8.827, 8.846, 5.771], [3.84, 2.513, 11.932], [8.646, 10.434, 9.003], [0.707, 1.694, 6.392], [6.186, 9.282, 5.75], [2.077, 8.446, 6.513], [9.853, 7.606, 6.08], [4.667, 9.713, 6.138], [4.905, 1.559, 12.705], [4.59, 8.272, 11.928], [7.758, 5.154, 11.272], [6.628, 4.651, 8.942], [0.854, 7.152, 8.71], [8.879, 4.001, 11.072], [7.365, 2.613, 7.385], [5.158, 4.642, 11.185], [4.688, 10.034, 7.727], [3.439, 9.898, 10.193], [1.232, 6.655, 12.041], [0.874, 8.245, 9.946], [3.996, 0.179, 12.802], [10.065, 7.369, 7.707], [2.804, 2.816, 5.106], [7.881, 3.848, 8.302], [4.918, 1.49, 9.608], [7.794, 1.319, 11.492], [1.689, 9.894, 7.117], [1.978, 3.761, 7.383], [10.361, 4.438, 11.554], [6.052, 6.876, 10.203], [3.549, 8.567, 5.837], [7.71, 10.076, 7.774], [3.547, 9.517, 11.747], [1.145, 5.334, 11.109], [2.926, 2.761, 8.252], [8.186, 3.61, 5.088], [1.425, 3.113, 5.998], [5.94, 9.485, 9.982], [8.639, 9.128, 11.619], [8.682, 0.145, 12.184], [5.955, 8.261, 11.013], [8.518, 2.698, 11.958], [6.28, 1.226, 11.932], [0.897, 8.155, 11.561], [9.304, 6.249, 5.344], [7.235, 2.443, 5.762], [7.643, 9.903, 6.163], [7.726, 0.898, 5.472], [8.918, 3.555, 9.524], [2.464, 4.556, 11.575], [0.268, 4.088, 5.428], [0.856, 7.983, 5.529], [8.255, 4.821, 23.86], [9.315, 8.32, 20.257], [1.711, 3.069, 23.484], [1.259, 6.667, 18.166], [8.253, 1.322, 23.855], [0.24, 10.07, 22.098], [9.626, 8.319, 22.385], [4.08, 1.262, 20.245], [9.16, 10.051, 18.406], [0.238, 3.071, 22.096], [5.398, 8.198, 18.302], [3.927, 3.004, 18.444], [9.282, 4.81, 20.207], [2.962, 10.076, 21.9], [4.095, 8.297, 20.234], [1.712, 10.07, 23.486], [1.712, 6.568, 23.479], [6.962, 6.569, 23.488], [8.216, 3.149, 15.323], [2.565, 3.027, 19.877], [4.378, 8.321, 22.382], [2.778, 10.001, 19.762], [3.006, 8.322, 23.852], [7.918, 10.133, 19.937], [7.85, 6.519, 19.804], [4.3, 9.995, 18.281], [6.958, 3.069, 23.484], [3.976, 6.726, 18.176], [7.891, 3.128, 19.693], [0.019, 4.986, 18.462], [0.563, 1.32, 23.912], [6.782, 8.46, 19.754], [3.006, 4.819, 23.85], [9.626, 1.32, 22.384], [3.101, 2.981, 16.469], [5.815, 8.323, 23.912], [5.488, 3.068, 22.094], [10.035, 1.045, 16.521], [9.324, 1.348, 20.237], [9.381, 3.112, 18.206], [6.657, 1.906, 15.59], [2.964, 6.571, 21.896], [6.754, 4.769, 20.052], [5.49, 6.571, 22.098], [4.373, 1.319, 22.384], [0.565, 4.822, 23.91], [1.529, 4.777, 19.851], [8.214, 10.07, 21.901], [6.961, 10.07, 23.484], [9.624, 4.82, 22.385], [8.256, 8.32, 23.858], [5.173, 4.848, 18.438], [0.565, 8.317, 23.911], [2.676, 6.644, 19.748], [0.021, 8.307, 18.468], [1.55, 1.29, 20.024], [5.328, 2.234, 14.077], [1.555, 8.344, 20.016], [6.486, 6.386, 18.206], [8.212, 6.57, 21.902], [0.24, 6.569, 22.09], [5.814, 4.82, 23.909], [6.976, 0.786, 17.345], [9.211, 6.567, 18.344], [4.377, 4.819, 22.38], [5.812, 1.319, 23.911], [2.959, 3.065, 21.897], [3.004, 1.321, 23.86], [4.058, 4.896, 20.182], [8.21, 3.073, 21.9], [1.45, 2.845, 17.872], [5.492, 10.071, 22.092], [6.784, 1.317, 19.933], [0.08, 1.212, 18.55], [4.122, 4.619, 16.502], [1.32, 10.032, 18.19], [9.879, 8.55, 16.475], [1.55, 2.766, 15.132], [10.475, 4.874, 16.447], [10.123, 2.985, 15.962], [5.281, 1.383, 18.447], [8.287, 9.854, 16.438], [7.966, 6.184, 15.739], [6.706, 8.655, 16.828], [1.079, 1.633, 11.786], [4.573, 1.628, 16.437], [1.759, 10.203, 15.41], [7.574, 0.362, 14.855], [2.12, 6.361, 15.415], [6.456, 3.24, 18.065]]}, "structure_after_r2SCAN": {"cell_angstrom": [10.5, 10.5, 29.0], "elements": "O O O Si O O Si Si O O O O O O Si O O Si Si O O O Si O O Si Si Si Si O O O Si Si O O O O O O O O O Si O Si O O O O O O Si Si Si O Si O Si O Si O O Si O Si Si O O O O O O O Hf O O O Hf O O O Hf O O O O Hf Hf Hf O Hf Hf Hf O Hf Hf O Hf O Hf Hf O O O Hf Hf O O O O O Hf O O O Hf O O O Hf Hf O Hf O Hf Hf O O O O O O O O O Hf O O O O O O O O Zr O O O O O Zr Zr Zr Rb O Rb O Rb O Rb O", "tags": "001010111011001110000110000011110101011110001100110011000111111100001100212122211211121222112121112111212212211112122212222121111112221122221212111111111111111111", "positions_angstrom": [[1.993, 1.491, 8.682], [4.124, 2.274, 7.285], [1.985, 9.046, 12.173], [9.264, 4.665, 5.761], [8.791, 9.208, 10.047], [5.684, 2.677, 5.254], [4.708, 10.424, 9.308], [3.79, 3.818, 11.008], [7.953, 1.111, 9.945], [8.797, 4.752, 7.316], [7.238, 8.279, 11.97], [0.946, 5.732, 9.511], [2.145, 7.383, 7.745], [10.11, 0.345, 8.438], [6.401, 5.292, 10.383], [9.928, 8.56, 12.288], [3.396, 3.675, 9.472], [0.971, 0.713, 7.675], [4.201, 2.12, 5.679], [4.209, 0.537, 5.317], [8.827, 8.846, 5.771], [3.758, 2.594, 12.04], [8.634, 10.458, 9.018], [0.707, 1.694, 6.392], [6.186, 9.282, 5.75], [2.077, 8.446, 6.513], [9.853, 7.606, 6.08], [4.667, 9.713, 6.138], [4.762, 1.504, 12.711], [4.541, 8.137, 11.834], [7.79, 5.101, 11.247], [6.619, 4.616, 8.935], [0.854, 7.152, 8.71], [8.914, 3.944, 11.047], [7.365, 2.613, 7.385], [5.188, 4.606, 11.184], [4.688, 10.034, 7.727], [3.378, 9.69, 10.045], [1.028, 6.623, 12.029], [0.796, 8.231, 9.938], [3.976, 0.098, 12.524], [10.065, 7.369, 7.707], [2.804, 2.816, 5.106], [7.881, 3.848, 8.302], [4.781, 1.419, 9.697], [7.71, 1.352, 11.536], [1.689, 9.894, 7.117], [1.978, 3.761, 7.383], [10.411, 4.344, 11.498], [6.093, 6.837, 10.143], [3.549, 8.567, 5.837], [7.71, 10.076, 7.774], [3.496, 9.372, 11.616], [1.133, 5.324, 11.074], [2.926, 2.761, 8.252], [8.186, 3.61, 5.088], [1.425, 3.113, 5.998], [5.918, 9.477, 10.012], [8.557, 9.141, 11.649], [8.453, 0.122, 12.292], [5.933, 8.199, 10.981], [8.578, 2.662, 11.965], [6.222, 1.531, 12.03], [0.804, 8.137, 11.548], [9.304, 6.249, 5.344], [7.235, 2.443, 5.762], [7.643, 9.903, 6.163], [7.726, 0.898, 5.472], [8.922, 3.508, 9.498], [2.515, 4.687, 11.55], [0.268, 4.088, 5.428], [0.856, 7.983, 5.529], [7.127, 3.573, 23.653], [8.218, 7.008, 20.053], [0.583, 1.82, 23.277], [0.24, 5.436, 18.016], [7.125, 0.074, 23.649], [-0.889, 8.822, 21.892], [8.498, 7.071, 22.178], [2.97, -0.008, 20.042], [8.205, 8.765, 18.258], [-0.891, 1.823, 21.89], [4.374, 6.951, 18.046], [3.009, 1.754, 18.283], [8.194, 3.591, 20.014], [1.834, 8.828, 21.694], [3.008, 7.035, 20.022], [0.583, 8.821, 23.279], [0.584, 5.32, 23.273], [5.834, 5.321, 23.281], [7.497, 2.019, 15.249], [1.539, 1.738, 19.647], [3.25, 7.073, 22.176], [1.698, 8.722, 19.565], [1.878, 7.073, 23.645], [6.806, 9.005, 19.67], [6.81, 5.308, 19.591], [3.255, 8.741, 18.093], [5.83, 1.82, 23.278], [2.962, 5.456, 17.972], [6.884, 1.887, 19.497], [-1.02, 3.775, 18.287], [-0.565, 0.072, 23.705], [5.732, 7.273, 19.479], [1.878, 3.57, 23.644], [8.497, 0.071, 22.178], [2.251, 1.681, 16.268], [4.686, 7.075, 23.706], [4.359, 1.82, 21.888], [9.07, -0.192, 16.341], [8.216, 0.11, 20.012], [8.486, 1.871, 18.059], [5.882, 0.952, 15.755], [1.836, 5.323, 21.69], [5.684, 3.479, 19.778], [4.362, 5.323, 21.891], [3.245, 0.07, 22.178], [-0.564, 3.574, 23.703], [0.485, 3.464, 19.612], [7.085, 8.822, 21.694], [5.833, 8.821, 23.278], [8.495, 3.572, 22.178], [7.128, 7.071, 23.651], [4.163, 3.616, 18.246], [-0.563, 7.069, 23.704], [1.642, 5.39, 19.558], [-1.026, 7.054, 18.322], [0.462, 0.036, 19.846], [4.876, 1.821, 14.252], [0.471, 7.089, 19.866], [5.47, 5.154, 17.997], [7.084, 5.321, 21.695], [-0.888, 5.321, 21.884], [4.685, 3.571, 23.702], [6.057, -0.672, 17.577], [8.167, 5.318, 18.119], [3.248, 3.571, 22.174], [4.684, 0.071, 23.704], [1.831, 1.817, 21.691], [1.876, 0.073, 23.654], [2.995, 3.665, 19.97], [7.081, 1.825, 21.694], [0.57, 1.424, 17.58], [4.364, 8.822, 21.885], [5.645, 0.196, 19.89], [-0.943, -0.073, 18.347], [3.183, 3.357, 16.336], [0.32, 8.741, 17.985], [8.813, 7.3, 16.292], [0.767, 1.521, 14.86], [9.681, 3.623, 16.302], [9.378, 1.732, 15.798], [4.237, 0.065, 18.336], [7.206, 8.563, 16.317], [7.048, 4.898, 15.518], [5.592, 7.364, 16.493], [1.059, 1.507, 12.063], [3.749, 0.367, 16.25], [0.542, 8.85, 15.179], [6.578, -0.675, 14.926], [1.305, 5.191, 15.467], [5.568, 1.932, 17.709]]}, "run_times": ["melt and quench of 2 cells with the learned potential PET-MAD, 64 runs (162 atoms): 2,123 to 4,220 s each on 4 vCPUs (AMD EPYC, Intel Xeon).", "r²SCAN relaxation, 127 runs (162 atoms): 100 to 1,238 s each on 16 vCPUs (AMD EPYC, Intel Xeon).", "HSE06 single point, 4 runs (162 atoms): 411 to 592 s each on 16 vCPUs (AMD EPYC)."]}